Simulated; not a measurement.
{"fragment": "Al(C2H5)(CH3)", "formula": "AlC3H8", "face": "γ-TiAl(110)", "about": "Part of a network of reactions for the thermal atomic layer deposition of TiAl on itself. The slab was cut from the crystal at rev-vdW-DF2's lattice (a = 2.808, c = 4.064 Å), and is 8.4 Å thick, with its lowest 57% of atoms held and Al outermost. Its indices are those of the usual four-atom cell, whose a is √2 times that one. In rev-vdW-DF2 it had the lowest surface energy, by only 1 to 3%, of 8 endings of 5 low-index faces that aren't polar, each in its smallest cell, at chemical potentials midway between those of the film's equilibria with its two neighbouring solids. In rev-vdW-DF2's tests of this slab with Cl, CO and an adatom, a finer k-mesh than the energies' moved an energy of adsorption by up to 0.02 eV (1.3%), a wider cell (where the site was the same) by 0.02 eV (1.4%), and more held layers by 0.09 eV (6.0%), where the percentages are of those energies' mean size. The film is taken to be this form of the crystal, though it may grow in another, or be amorphous. The clean slab has no moment in rev-vdW-DF2, but r²SCAN+rVV10 has a magnetic state that is 5 meV an atom lower, which isn't used.", "method": "Plane-wave PAW DFT. rev-vdW-DF2 made the structures and vibrations, from starts that learned potentials proposed, and r²SCAN+rVV10, optB88-vdW and RPBE are single points on those structures. optB88-vdW is close kin to rev-vdW-DF2, so their agreement shows little, and RPBE has no dispersion, so it binds large fragments too weakly. A star marks what is adsorbed. Each fragment is alone in its cell on a clean face, where a film that grows is crowded and rough. Energies are electronic, with no zero-point energy unless they say so. The slab is Al48Ti36, with its lowest 48 atoms held, in a cell of 1.37 nm² by 25 Å, with a dipole correction. Its k-mesh is 2×2 shifted for structures and 3×3 for energies, which are extrapolated from a Gaussian smearing of 0.2 eV. Each energy had a search for lower electronic states. rev-vdW-DF2's also tested for a magnet, and the other methods have spin only where it found one. Free molecules and solids were relaxed in rev-vdW-DF2 too, in cells and meshes of their own, and each method has one cutoff for them and the slab. Atoms count as bonded within 1.22 times the sum of their covalent radii plus 0.1 Å, and hollows of different stacking aren't told apart. Wavenumbers are with the slab held still, so by the reduced mass the stretch of a bond to one of its atoms is too low, by up to about half where that atom is much the lighter.", "search": "The learned potential PET-MAD relaxed 112 starts, which were made by docking it at random sites. It then tried 64 changes to the lowest. Another learned potential relaxed 144 more starts. DFT relaxed 5 of the proposed structures.", "known_errors": ["Against 9 binding energies of H, O and small molecules on Ru, Rh and Ir, derived from measurements, the mean absolute error was 0.33 eV (29% of the mean size) in rev-vdW-DF2, 0.49 (43%) in r²SCAN+rVV10, 0.33 (29%) in optB88-vdW and 0.29 (25%) in RPBE. In rev-vdW-DF2, all of them were too strong. RPBE's error is mostly that of NH₃ and two alkanes, which it binds too weakly or not at all. In rev-vdW-DF2, 7 differences between them of over 0.2 eV (0.61 on average) were 25% off, and 100% had the right sign. So rev-vdW-DF2 missed our pass mark (0.2 eV and 25%, with differences under 50% off and 85% right in sign). Trends between faces are barely tested. No measured case had a halogen, a precursor or a large ligand, or was on Mo or a compound.", "In all 26 whole reactions that were checked against tabulated enthalpies (of metal halides, carbonyls and RuO₄), all four methods put the way from the gaseous precursor to the film too far uphill, by a mean 1.6 to 1.9 eV a molecule (47% to 57% of the mean size). Their spread doesn't show this error, and how it's shared among the steps is unknown.", "A random 75 early fragments were searched again, about three times as hard and from another seed. In rev-vdW-DF2 that found a state over 0.1 eV lower (3% of a mean formation energy) in 6 of them, by at most 0.8 eV. The larger ones among them had had about 50 to 65 starts on PET-MAD, where later ones have 112."], "first_starts_that_became_something_else_on_PET-MAD": {"Al(CH3)* + C2H5*": 1}, "outcome": "No minimum was found in which it stays whole. In rev-vdW-DF2 the lowest of its starts relaxed to Al(CH3)* + C2H5*.", "run_times": ["a search for a fragment's poses with the learned potential PET-MAD (96 atoms): 2,101 s on 16 vCPUs (Intel Xeon).", "relaxations with a learned potential, and not DFT (96 atoms): 35 s on one shared H100.", "rev-vdW-DF2 relaxation of a slab, 6 runs (84 to 96 atoms): 24 to 440 s each on 16 vCPUs (AMD EPYC, Intel Xeon).", "rev-vdW-DF2 single point on a slab, with a search for lower electronic states, 2 runs (84 atoms): 22 to 260 s each on 16 vCPUs (AMD EPYC).", "r²SCAN+rVV10 single point on a slab, with a search for lower electronic states (84 atoms): 85 s on 16 vCPUs (AMD EPYC).", "optB88-vdW single point on a slab, with a search for lower electronic states (84 atoms): 35 s on 16 vCPUs (AMD EPYC).", "RPBE single point on a slab, with a search for lower electronic states (84 atoms): 26 s on 16 vCPUs (AMD EPYC)."]}